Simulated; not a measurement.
{"formula": "MgZn2MnS4", "space_group": "I-42m", "property": "altermagnetism and spin splitting", "method": {"name": "r²SCAN", "program": "dft", "known_error": "Its classing of a given order agreed with a second analysis for all 137 antiferromagnets in our tests, so it is as sure as the calculated order and structure."}, "notes": ["These values belong to the calculated collinear order, which may well not be the real one, and another order would have others.", "In the calculated order, spins are opposed in half of the Mn–Mn pairs at 5.49 Å and in half at 6.77 Å. The real crystal's pattern can be another.", "The remaining notes are on the crystal's structure and ground state.", "r²SCAN can choose the wrong magnetic order, or give one to a crystal that really has none."], "caution": "The crystal's structure or ground state is in some doubt; see the notes after the results.", "values": {"is_altermagnet": false, "largest_spin_moment_within_a_sphere_μB": 4.19}, "structure": {"cell": {"a": 5.488, "c": 11.092}, "sites": [["Mg", "2a", 0, 0, 0], ["Zn", "4d", 0, 0.5, 0.25], ["Mn", "2b", 0, 0, 0.5], ["S", "8i", 0.2477, 0.2477, 0.3694]], "relaxed_in": "r²SCAN", "starting_structure": "a calculated one from the Alexandria database"}, "ground_state": {"method": "r²SCAN", "program": "dft", "energy_above_hull_meV_per_atom": 30, "magnetic_order": "antiferromagnetic"}, "notes_on_the_results": {"notes": ["It isn't an altermagnet, since a translation takes one spin's atoms to the other's, which makes the two spins' bands the same at every k-point. None of the orders that were searched is one.", "The remaining notes are on the crystal's structure and ground state.", "Without a U, the gap in r²SCAN of a compound with moments on an open d shell can be several times too narrow."]}}